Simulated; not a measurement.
{"formula": "Ba2ZnP2", "space_group": "Ibam", "property": "Bader charges", "method": {"name": "r²SCAN+rVV10, with Bader's analysis of the density", "program": "our DFT code", "known_error": "In our tests on over 100 crystals, our DFT code's and VASP's mean charges of an element differed by 0.01 e in the median, and by about 0.3 e at most, in perchlorates, where our DFT code's match a calculation with all the electrons."}, "notes": ["A Bader charge is not an oxidation state: in a salt it's usually smaller, and in an alloy it also counts how the atoms share the space.", "Our own script averages the atoms' charges, and gives any maximum of the density on a bond between two like atoms of a non-metal or metalloid to those atoms."], "caution": "The crystal's structure or ground state is in some doubt; see the notes after the results.", "values": {"mean_charges_e": {"Ba": 1.32, "Zn": 0.47, "P": -1.56}, "mean_basin_volumes_Å3": {"Ba": 28.7, "Zn": 13.5, "P": 35.1}}, "structure": {"cell": {"a": 6.747, "b": 13.142, "c": 6.366}, "sites": [["Ba", "8j", 0.1922, 0.36, 0], ["Zn", "4a", 0, 0, 0.25], ["P", "8j", 0.1978, 0.1052, 0]], "relaxed_in": "r²SCAN+rVV10", "starting_structure": "a calculated one, made by putting other elements into a structure from the Materials Project or the Crystallography Open Database and relaxing it with the learned potential PET-OMat"}, "ground_state": {"method": "r²SCAN+rVV10", "program": "our DFT code", "energy_above_hull_meV_per_atom": 0, "magnetic_order": "none"}, "notes_on_the_results": {"notes": ["The remaining notes are on the crystal's structure and ground state.", "At its size, the gap in r²SCAN+rVV10 is typically 20 to 40% too narrow, by our tests, and can be under half the real one."]}, "run_times": {"this_property": ["Our DFT code, r²SCAN+rVV10 single point with Bader charges (10 atoms, 128 k-points): 23 s on 4 vCPUs (AMD EPYC)."]}}